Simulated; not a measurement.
{"formula": "Rb2Li2ZrS4", "space_group": "C2/m", "property": "orbital make-up of the electronic states", "method": {"name": "r²SCAN, with Löwdin's projections of the states", "program": "our DFT code", "known_error": "In our tests on 61 crystals, our DFT code and VASP agreed within 0.05 eV on a centre and 1 point on a share nine times in ten, but another choice of orbitals often changes a share by 10 to 60% of itself, and typically moves a centre by 0.1 eV, or by 0.3 for an early metal's d and 0.7 for a metal's p."}, "notes": ["Our DFT code projects the states on free atoms' orbitals, made orthogonal by Löwdin's method, and our own script averages over energy, so counts and shares are approximate.", "A shell's centre is the mean energy of the middle 80% of its filled states, over all its element's atoms, and its marks are the means around their 10% and 90% points. Its count includes its share of the bonds, so a formally empty shell has one too.", "Energies are from the valence-band top, and states are counted down to −17 eV. A shell may have gaps between its marks, so its centre is a mean and needn't be a level. Weight in a distant band can pull a mark far out, and the centre too.", "The shares of the highest filled and the lowest empty state are means over any states that are degenerate with them. Those within 0.3 eV can differ, since a flatter band nearby can outweigh that state.", "The rest of the states lies in shells that aren't named, such as most elements' outer s, or in no orbital, as between the atoms. Most metals' empty p shells aren't projected on, so their neighbours' counts and shares take in part of that weight.", "These states are calculated without spin–orbit coupling, which would split Rb 4p.", "The remaining notes are on the crystal's structure and ground state.", "The gap in r²SCAN is typically 20 to 30% too narrow, by our tests."], "structure": {"cell": {"a": 14.549, "b": 3.932, "c": 7.628, "beta": 109.23}, "sites": [["Rb", "4i", 0.1378, 0, 0.561], ["Li", "4i", 0.3201, 0, 0.0164], ["Zr", "2a", 0, 0, 0], ["S", "4i", 0.1867, 0, 0.1575], ["S", "4i", 0.4845, 0, 0.2184]], "relaxed_in": "r²SCAN", "starting_structure": "a calculated one from the Alexandria database"}, "values": {"filled_shells": {"Rb 4p": {"electrons_per_atom": 6.0, "centre_eV": -10.44, "lower_mark_eV": -11.0, "upper_mark_eV": -10.3}, "Zr 4d": {"electrons_per_atom": 2.5, "centre_eV": null, "lower_mark_eV": null, "upper_mark_eV": -1.4}, "S 3p": {"electrons_per_atom": 5.1, "centre_eV": -1.61, "lower_mark_eV": -2.9, "upper_mark_eV": -0.4}}, "shares_within_0.3_eV_of_the_valence_band_top_percent": {"S 3p": 97, "Zr 4d": 1, "the rest": 3}, "shares_within_0.3_eV_of_the_conduction_band_bottom_percent": {"Zr 4d": 77, "S 3p": 11, "the rest": 12}, "shares_of_the_highest_filled_state_percent": {"S 3p": 99, "the rest": 1}, "shares_of_the_lowest_empty_state_percent": {"Zr 4d": 79, "S 3p": 8, "the rest": 13}}, "ground_state": {"method": "r²SCAN", "program": "our DFT code", "energy_above_hull_meV_per_atom": 6, "magnetic_order": "none"}, "notes_on_the_results": {"notes": ["Part of Zr 4d lies far down, among the s bands, which pull its lower mark down to −9.2 eV, and can pull its centre too, which comes out at −2.85 eV, so neither is given as a value.", "The highest energy at which Rb 4p holds most of the states is −10.08 eV, and the next band begins 6.55 eV above that."]}, "run_times": {"this_property": ["Our DFT code, r²SCAN single point with density of states (9 atoms, 196 k-points, 1,800-point k-mesh for the density of states): 31 s on 16 vCPUs (Intel Xeon)."]}}